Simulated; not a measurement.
{"formula": "Mg14CoVO16", "space_group": "Pmmm", "property": "lattice thermal conductivity", "of": {"temperature_K": 600}, "method": {"name": "the phonons' Boltzmann equation with three-phonon, four-phonon and isotope scattering but none by spins, and wave-like tunnelling between branches, on forces from r²SCAN+U", "program": "The DFT code, phono3py 4.13 and FourPhonon 1.3, with our own scripts for the force constants", "known_error": "In our test of r²SCAN near 300 K on 44 crystals that are bonded in three dimensions, it lay typically 13% above single crystals' measured values and 50% above polycrystals', and one in ten was off by a factor of 2. None of those was a metal or a magnet, or held hydrogen."}, "notes": ["The conductivity is a mean over directions, for the perfect lattice as it is at 0 K, whether or not that survives to this temperature.", "The force constants were fitted to the forces in 20 randomly displaced supercells, with Born charges found by perturbation theory with PBEsol+U, on the crystal as relaxed in that, with a U of 3.32 eV on Co and 2.4 eV on V.", "The strongest bonds set the cubic forces' share, which says little of a loosely held atom.", "The carriers' medians are weighted by the heat that each mode carries, and that of the free path needn't be the product of the other two. These medians follow whichever modes still carry the heat, so more scattering can raise them.", "Branches are counted from the lowest at each wavevector.", "The phonons' mesh has 225 wavevectors, and a listed mode's share of the heat is that of all its equivalent wavevectors together. The modes nearest Γ also stand for the longer waves that the mesh misses, so their shares, and those of the lowest frequencies, depend on the mesh.", "Tunnelling between branches is in the conductivity, and is left out of the shares of the heat and of the medians.", "This cell is nearly made up of copies of a smaller one, whose branches it folds together, so tunnelling's share isn't settled. In our test, on structures that a learned potential relaxed and with its forces, practically pure MgO, Si and AlN in cells of 16 to 64 atoms got 11 to 25% less conductivity than in their own cells, and up to 22% of it counted as tunnelling, against under 1%.", "The crystal is taken as perfectly ordered, and any mixing of its elements on one kind of site, as in a solid solution, would usually lower the conductivity, and greatly if their masses differ widely.", "An element's sites are numbered in the order in which the structure lists them.", "The heat capacity and the diffusivity too are the vibrations' alone.", "Wavevectors q are in the reciprocal axes of the conventional cell.", "The remaining notes are on the crystal's structure and ground state.", "In our tests on oxides, the gap in r²SCAN with a U missed measured ones by 0.5 eV on average, and was about as often too wide as too narrow.", "r²SCAN+U can choose the wrong magnetic order, or give one to a crystal that really has none."], "caution": "The crystal's structure or ground state is in some doubt; see the notes after the results.", "structure": {"cell": {"a": 4.22, "b": 8.439, "c": 8.43}, "sites": [["Mg", "1a", 0, 0, 0], ["Mg", "1c", 0, 0, 0.5], ["Mg", "2o", 0.5, 0.2503, 0], ["Mg", "2p", 0.5, 0.2492, 0.5], ["Mg", "2s", 0.5, 0, 0.2498], ["Mg", "2t", 0.5, 0.5, 0.2487], ["Mg", "4u", 0, 0.2495, 0.2491], ["Co", "1e", 0, 0.5, 0], ["V", "1g", 0, 0.5, 0.5], ["O", "1b", 0.5, 0, 0], ["O", "1d", 0.5, 0, 0.5], ["O", "1f", 0.5, 0.5, 0], ["O", "1h", 0.5, 0.5, 0.5], ["O", "2m", 0, 0.2456, 0], ["O", "2n", 0, 0.2454, 0.5], ["O", "2q", 0, 0, 0.2499], ["O", "2r", 0, 0.5, 0.2478], ["O", "4v", 0.5, 0.2508, 0.25]], "relaxed_in": "r²SCAN+U (U = 2.3 eV on Co and 1 eV on V)", "starting_structure": "a calculated one from the Materials Project"}, "values": {"conductivity_W_per_m_K": 15, "conductivity_by_axis_W_per_m_K": {"a": 16, "b": 15, "c": 15}, "isotopically_pure_conductivity_W_per_m_K": 16, "conductivity_in_100_nm_grains_W_per_m_K": 8.8, "conductivity_by_axis_within_one_100_nm_grain_W_per_m_K": {"a": 9.5, "b": 8.3, "c": 8.7}, "frequency_below_which_heat_is_carried_in_100_nm_grains_cm-1": {"50%": 158, "90%": 384}, "percent_of_heat_by_the_lowest_three_branches_in_100_nm_grains": 48, "lattice_thermal_diffusivity_mm2_per_s": 3.7, "isochoric_heat_capacity_MJ_per_m3_K": 4.09, "heat_carriers": {"median_free_path_nm": 82, "median_speed_km_per_s": 5.7, "median_lifetime_ps": 15, "percent_of_heat_capacity_that_carries_half_the_heat": 0.26}, "frequency_below_which_heat_is_carried_cm-1": {"50%": 99, "90%": 326}, "percent_of_heat_by_frequency_cm-1": {"0 to 50": 19, "50 to 100": 31, "100 to 150": 21, "150 to 200": 8, "200 to 250": 4, "250 to 300": 4, "300 to 350": 6, "350 to 400": 3, "over 400": 5}, "percent_of_heat_by_branch": {"1": 21, "2": 42, "3": 9, "4": 4, "5": 2, "6": 1, "7 to 96": 21}, "modes_that_carry_the_most_heat": [{"branch": 2, "at": "q = (1/9, 0, 0)", "equivalent_wavevectors": 2, "frequency_cm-1": 53, "speed_km_per_s": 5.9, "lifetime_ps": 85, "percent_of_heat": 5.3}, {"branch": 2, "at": "q = (0, 1/5, 0)", "equivalent_wavevectors": 2, "frequency_cm-1": 48, "speed_km_per_s": 6.0, "lifetime_ps": 93, "percent_of_heat": 5.3}, {"branch": 1, "at": "q = (0, 0, 1/5)", "equivalent_wavevectors": 2, "frequency_cm-1": 47, "speed_km_per_s": 5.8, "lifetime_ps": 92, "percent_of_heat": 5.0}, {"branch": 1, "at": "q = (1/9, 0, 0)", "equivalent_wavevectors": 2, "frequency_cm-1": 52, "speed_km_per_s": 5.8, "lifetime_ps": 80, "percent_of_heat": 5.0}, {"branch": 2, "at": "q = (0, 1/5, 1/5)", "equivalent_wavevectors": 4, "frequency_cm-1": 67, "speed_km_per_s": 5.9, "lifetime_ps": 48, "percent_of_heat": 4.7}, {"branch": 2, "at": "q = (1/9, 1/5, 0)", "equivalent_wavevectors": 4, "frequency_cm-1": 71, "speed_km_per_s": 6.0, "lifetime_ps": 43, "percent_of_heat": 4.4}, {"branch": 1, "at": "q = (0, 1/5, 0)", "equivalent_wavevectors": 2, "frequency_cm-1": 47, "speed_km_per_s": 5.9, "lifetime_ps": 79, "percent_of_heat": 4.4}, {"branch": 2, "at": "q = (1/9, 0, 1/5)", "equivalent_wavevectors": 4, "frequency_cm-1": 70, "speed_km_per_s": 5.9, "lifetime_ps": 40, "percent_of_heat": 4.1}], "heat_capacity_weighted_anharmonic_linewidth_percent_of_frequency": 2.0, "cubic_forces_at_classical_thermal_displacements_percent_of_harmonic": 18, "four_phonon_percent_of_heat_carrying_phonons_scattering": 9, "tunnelling_percent_of_conductivity": null}, "ground_state": {"method": "r²SCAN+U", "program": "dft", "energy_above_hull_meV_per_atom": 36, "magnetic_order": "antiferromagnetic"}, "notes_on_the_results": {"notes": ["The forces are those of the antiferromagnetic state that was calculated, at 0 K. Its spins or orbitals then have less symmetry than the crystal, so the fit averages the force constants over their domains, and misses the harmonic forces by 1.3%. Heat that the spins carry is left out, and so is their scattering of phonons. That scattering would lower the lattice's part, above all where the spins are disordered. In our test at 300 K, MnF₂, MnO and MnTe, and NiO and Fe₂O₃ with a U, came out at 0.7 to 1.4 times their measured conductivities, but Cr₂O₃ at 3.4 times.", "The conductivity would be 12% higher without four-phonon scattering, and unchanged in the relaxation-time approximation.", "Our own correction for the longest sound waves, which phono3py's mesh samples poorly, gives 18% of the conductivity.", "The grains' walls are taken to scatter every phonon. The conductivity in grains includes 1.8 W/(m K) of tunnelling, which was calculated again with the walls' scattering added to the modes' widths. The values by axis within one grain include tunnelling.", "Tunnelling isn't calculated again for the mean values without four-phonon scattering and with one isotope of each element, but is held at 1.8 W/(m K).", "By the fitted force constants, the lowest optical mode at Γ is 180 cm⁻¹, moving the atoms mostly along a, with 63% of its kinetic energy on Co, 20% on Mg and 15% on O; and the lowest mode of the waves that double the cell, at q = (0, 0, 1/2), is 110 cm⁻¹, moving the atoms mostly along b, with 44% of its kinetic energy on Mg (13% on Mg3 and 13% on Mg7), 33% on O and 23% on Co. A mode can be low because its atoms are heavy, so these shares needn't show which atom is held most loosely.", "A separate calculation of its harmonic spectrum, by frozen waves, found no imaginary mode at its own wavevectors.", "The remaining notes are on the crystal's structure and ground state.", "The lowest calculated mixture of competing phases rests on the fitted energy of Co, with which that metal's compounds are usually off by 0.1 eV for each of its atoms, and seldom by over 0.3. Alloys and other metal-rich compounds of Co are left out in r²SCAN+U, and one of them might lower the mixture."]}, "run_times": {"this_property": ["Drawing of randomly displaced supercells: 3 s on 4 vCPUs (AMD EPYC).", "r²SCAN+U single point, 21 runs (spin-polarised): from 3.7 min (256 atoms, 2 k-points) to 58 min (320 atoms, 4 k-points) on 16 vCPUs, summing to 7.5 h.", "r²SCAN+U single point, 3 runs (spin-polarised): from 29 min (320 atoms, 2×2×2 k-mesh) to 41 min (192 atoms, 12 k-points) on 32 vCPUs (Intel Xeon), summing to 99 min.", "r²SCAN+U single point, with its SCF unconverged, 2 runs (320 atoms, 2×2×2 k-mesh, spin-polarised): 3.4 to 6.9 h each on 32 vCPUs (Intel Xeon).", "r²SCAN+U single point, out of memory (320 atoms, 2×2×2 k-mesh, spin-polarised): 57 s on 32 vCPUs (Intel Xeon).", "r²SCAN+U single point, unfinished (320 atoms, 2 k-points, spin-polarised): 5.0 h on 16 vCPUs (Intel Xeon).", "PBEsol+U single point, 2 runs (64 atoms, 16 k-points, spin-polarised): 26 to 52 s each on 16 vCPUs (Intel Xeon).", "PBEsol+U search for the lowest filling of the orbitals (64 atoms, 4 k-points, spin-polarised, light settings): 6.4 min on 16 vCPUs (Intel Xeon).", "PBEsol+U relaxation, 2 runs (64 atoms, spin-polarised): 49 s (16 k-points, 6 steps) and 83 s (90 k-points, 2 steps) on 16 vCPUs (Intel Xeon).", "PBEsol+U single point with band energies, 2 runs (64 atoms, 90 k-points, spin-polarised): 2.0 min (bands at 80 k-points) and 2.0 min (bands at 52 k-points) on 16 vCPUs (Intel Xeon).", "PBEsol+U DFPT permittivity and Born charges with their ground state (64 atoms, 36 k-points, further k-points of its own for the field's response, spin-polarised): 15 min on 16 vCPUs (Intel Xeon).", "phono3py and FourPhonon, phonon Boltzmann transport with three-phonon scattering and randomly sampled four-phonon processes, after a fit of force constants to given forces (32 atoms, 225 three-phonon q-points): 7.4 min on 16 vCPUs (AMD EPYC).", "Together these used 591 vCPU-hours."]}}